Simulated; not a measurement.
{"formula": "Ta4Nb3Co6", "space_group": "R-3m", "property": "orbital make-up of the electronic states", "method": {"name": "r²SCAN, with Löwdin's projections of the states", "program": "our DFT code", "known_error": "In our tests on 61 crystals, our DFT code and VASP agreed within 0.05 eV on a centre and 1 point on a share nine times in ten, but another choice of orbitals often changes a share by 10 to 60% of itself, and typically moves a centre by 0.1 eV, or by 0.3 for an early metal's d and 0.7 for a metal's p."}, "notes": ["Our DFT code projects the states on free atoms' orbitals, made orthogonal by Löwdin's method, and our own script averages over energy, so counts and shares are approximate.", "A shell's centre is the mean energy of the middle 80% of its filled states, over all its element's atoms, and its marks are the means around their 10% and 90% points. Its count includes its share of the bonds, so a formally empty shell has one too.", "Energies are from the Fermi level, and states are counted down to −12 eV, or −17 for Ta 5d and Nb 4d. A shell may have gaps between its marks, so its centre is a mean and needn't be a level. Weight in a distant band can pull a mark far out, and the centre too.", "Densities of states are of both spins, and are converged to about 5%, except beside narrow peaks and in dips. Those at the Fermi level are averaged over about 0.1 eV, so beside a steep edge they take in its tail.", "The rest of the states lies in shells that aren't named, such as most elements' outer s, or in no orbital, as between the atoms. Most metals' empty p shells aren't projected on, so their neighbours' counts and shares take in part of that weight.", "These states are calculated without spin–orbit coupling, which would split Ta 5d.", "The remaining notes are on the crystal's structure and ground state.", "r²SCAN puts the magnetic metals Cr, Fe and Co too low in energy beside many of their compounds, so one that has been made can seem unstable, most of all where that element is among its competing phases."], "caution": "The crystal's structure or ground state is in some doubt; see the notes after the results.", "values": {"filled_shells": {"Ta 5d": {"electrons_per_atom": 4.0, "centre_eV": -2.39, "lower_mark_eV": -4.6, "upper_mark_eV": -0.5}, "Nb 4d": {"electrons_per_atom": 4.4, "centre_eV": -2.57, "lower_mark_eV": -4.7, "upper_mark_eV": -0.7}, "Co 3d": {"electrons_per_atom": 7.8, "centre_eV": -2.22, "lower_mark_eV": -3.9, "upper_mark_eV": -0.7}}, "states_at_the_fermi_level_per_eV_per_atom": 0.91, "mean_states_per_eV_per_atom_in_ranges_from_the_fermi_level": {"−1.5 to 0 eV": 1.21, "−0.3 to 0 eV": 0.89, "0 to 0.3 eV": 0.91, "0 to 1.5 eV": 0.91}, "shares_at_the_fermi_level_percent": {"Co 3d": 41, "Ta 5d": 32, "Nb 4d": 16, "the rest": 11}, "states_at_the_fermi_level_per_eV_per_atom_of_its_element": {"Ta 5d": 0.94, "Nb 4d": 0.63, "Co 3d": 0.8}}, "structure": {"cell": {"a": 4.963, "c": 25.958}, "sites": [["Ta", "6c", 0, 0, 0.1654], ["Ta", "6c", 0, 0, 0.3471], ["Nb", "3a", 0, 0, 0], ["Nb", "6c", 0, 0, 0.4514], ["Co", "18h", 0.1623, 0.8377, 0.7446]], "relaxed_in": "r²SCAN", "starting_structure": "a calculated one from the Open Quantum Materials Database"}, "ground_state": {"method": "r²SCAN", "program": "our DFT code", "energy_above_hull_meV_per_atom": 54, "magnetic_order": "ferrimagnetic", "kind_of_order_is_decided_in_this_method": false}, "notes_on_the_results": {"notes": ["Within 1.5 eV of the Fermi level the density of states, per eV and atom and averaged over about 0.1 eV, is highest (1.52) at −1.15 eV. Within 1.5 eV of the Fermi level it is lowest (0.79) at +0.60 eV.", "The remaining notes are on the crystal's structure and ground state.", "Another structure of this formula, one from OQMD in space group R-3m too but with its atoms arranged differently, lies 9 meV per atom below the crystal.", "The magnetic order is undecided, since the lowest states are too close to rank with confidence. DFT often gives a metal weak moments that the real one lacks, so this one's may not be real.", "In its magnetic order, a distortion strains the crystal by up to 0.8%, which is averaged out in the structure that is given."]}, "run_times": {"this_property": ["Our DFT code, r²SCAN single point with density of states (13 atoms, 9×9×9 k-mesh, 16×16×16 k-mesh for the density of states, spin-polarised): 8.2 min on 16 vCPUs (Intel Xeon)."]}}